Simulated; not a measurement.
{"formula": "GeSe2", "space_group": "I-42d", "property": "a dopant's or impurity's charge states, levels and formation energy", "of": {"defect": "Ag on Ge's site"}, "series": ["Guests on Ge's site in GeSe2 (I-42d)", "Ag on Ge's site in different crystals"], "results": {"r²SCAN+rVV10": {"method": {"name": "r²SCAN+rVV10 supercell at one k-point, searched from several starting structures in PBEsol, corrected for its size, and set against HSE06's band edges", "program": "VASP 6.6.1 for the supercells and the alignment of the band edges, and our DFT code for the host's permittivities, gap in HSE06 and competing phases, with our own scripts for the search, the relaxations and the size correction", "known_error": "As it's run here, against 33 measured levels of 4d and 5d metals on a site (21 in Si or Ge), this method was 0.18 eV off on average, or 14% of the gap (35% at worst), and mostly too high, where guessing mid-gap is 26% off. Any that it didn't find in the gap (5) count as at its edge. That passed our mark. The tests of the method as it's run here weren't blind: the calculation, and our rules for which values count, were refined after results on those cases had been seen, though nothing was fitted to them. Formation energies were checked only for 8 interstitial 3d metals in Si, and were 0.43 eV (16%) from measured ones on average, and mostly too low.", "formation_energies": "They are VASP's, and aren't shifted to our DFT code's, since no repeat in that code gave one. Only one of the host's elements is set by our DFT code's formation energy of the host. VASP's PAW files here are lighter, and on 247 binary compounds such files' formation energies differed from our DFT code's by 2% on average, but by up to 0.6 eV an ion in oxides."}, "values": {"stable_charges": null, "transition_levels": null, "formation_energy_with_fermi_level_at_valence_band_top_eV": null, "formation_energy_with_fermi_level_in_mid_gap_eV": null}}, "HSE06": {"method": {"name": "HSE06 supercell at one k-point, with the atoms relaxed from where r²SCAN+rVV10 left them after a search in PBEsol, and also from where the other hybrid did, and corrected for its size", "program": "Our DFT code, after the semilocal runs in VASP 6.6.1, with our own scripts for the search, the relaxations and the size correction", "known_error": "As it's run here, against 33 measured levels of 4d and 5d metals on a site (21 in Si or Ge), this method was 0.12 eV off on average, or 10% of the gap (32% at worst), and mostly too high, where guessing mid-gap is 26% off. Any that it didn't find in the gap (6) count as at its edge. That passed our mark. The tests of the method as it's run here weren't blind: the calculation, and our rules for which values count, were refined after results on those cases had been seen, though nothing was fitted to them."}, "values": {"stable_charges": null, "transition_levels": null}}, "DD-RSH-CAM": {"method": {"name": "DD-RSH-CAM supercell at one k-point, with the atoms relaxed from where r²SCAN+rVV10 left them after a search in PBEsol, and also from where the other hybrid did, and corrected for its size", "program": "Our DFT code, after the semilocal runs in VASP 6.6.1, with our own scripts for the search, the relaxations and the size correction", "known_error": "As it's run here, against 31 measured levels of 4d and 5d metals on a site (21 in Si or Ge), this method was 0.17 eV off on average, or 13% of the gap (32% at worst), and mostly too high, where guessing mid-gap is 25% off. Any that it didn't find in the gap (6) count as at its edge. That passed our mark. It gave no value for 2 more. The tests of the method as it's run here weren't blind: the calculation, and our rules for which values count, were refined after results on those cases had been seen, though nothing was fitted to them."}, "values": {"stable_charges": null, "transition_levels": null}}}, "explaining_quantities": {"about": "These are for the first supercell, and the charges that came out stable, except those whose energy is only an estimate. Each functional relaxes from the last one's structure, and stops once it's predicted to gain under 8 meV more (16 in r²SCAN, after its first step), so distances may be a few hundredths of an Å off its own minimum, or still the last one's. One k-point can split bonds that should be equal, by as much as 6% for a soft centre in a narrow gap, and so a splitting of that size doesn't show a real distortion. A guest's move off its site may be false too. Orbitals are Kohn–Sham ones at the supercell's one k-point, which misses the band edges, and count from that functional's own valence-band top with no correction for the cell's charge, so they aren't transition levels. The nearest atoms needn't all be bonded.", "host_band_edges_on_r²SCAN+rVV10's_structure_with_the_mean_potentials_aligned": {"r²SCAN+rVV10": {"valence_band_top_eV": 0.0, "conduction_band_bottom_eV": 1.8}, "HSE06": {"valence_band_top_eV": -0.28, "conduction_band_bottom_eV": 2.09}}, "r²SCAN+rVV10": {"moments_and_shares": "within VASP's atomic spheres", "nearest_atoms_of_the_replaced_atom_Å": {"Se": [2.37, 2.37, 2.37, 2.37]}, "by_charge": {"+3": {"is_settled": false, "nearest_atoms_Å": {"Se": [2.68, 2.71, 2.89, 2.91, 2.93, 3.0]}, "guest_off_its_site_Å": 1.71, "largest_move_of_a_host_atom_Å": 0.96, "the_cell's_moment_μB": 0, "highest_filled_orbital": {"eV": -0.03, "percent_on_the_guest": 7}, "lowest_empty_orbital": {"eV": 1.31, "percent_on_the_guest": 5}}, "+2": {"is_settled": false, "nearest_atoms_Å": {"Se": [2.58, 2.69, 2.69, 2.74]}, "guest_off_its_site_Å": 1.89, "largest_move_of_a_host_atom_Å": 0.94, "the_cell's_moment_μB": 1, "moment_on_the_guest_μB": 0.06, "highest_filled_orbital": {"eV": 0.04, "percent_on_the_guest": 15}, "lowest_empty_orbital": {"eV": 0.63, "percent_on_the_guest": 10}}, "+1": {"is_settled": false, "nearest_atoms_Å": {"Se": [2.53, 2.55, 2.87, 2.96, 3.02, 3.09]}, "guest_off_its_site_Å": 1.75, "largest_move_of_a_host_atom_Å": 0.92, "the_cell's_moment_μB": 0, "highest_filled_orbital": {"eV": 0.37, "percent_on_the_guest": 11}, "lowest_empty_orbital": {"eV": 1.3, "percent_on_the_guest": 3}}, "0": {"is_settled": false, "nearest_atoms_Å": {"Se": [2.48, 2.55, 2.79, 2.99, 3.06]}, "guest_off_its_site_Å": 1.87, "largest_move_of_a_host_atom_Å": 0.88, "the_cell's_moment_μB": 1, "moment_on_the_guest_μB": 0.04, "highest_filled_orbital": {"eV": 0.3, "percent_on_the_guest": 11}, "lowest_empty_orbital": {"eV": 0.68, "percent_on_the_guest": 7}}, "-1": {"is_settled": false, "nearest_atoms_Å": {"Se": [2.5, 2.52, 2.87, 2.98, 3.02, 3.09]}, "guest_off_its_site_Å": 1.73, "largest_move_of_a_host_atom_Å": 0.86, "the_cell's_moment_μB": 0, "highest_filled_orbital": {"eV": 0.34, "percent_on_the_guest": 13}, "lowest_empty_orbital": {"eV": 1.95, "percent_on_the_guest": 0}}, "-2": {"is_settled": false, "nearest_atoms_Å": {"Se": [2.56, 2.57, 2.58, 2.58]}, "guest_off_its_site_Å": 0.02, "largest_move_of_a_host_atom_Å": 0.33, "percent_of_the_trapped_carrier_on_the_guest": 32}, "-3": {"is_settled": false, "nearest_atoms_Å": {"Se": [2.61, 2.62, 2.63, 2.63]}, "guest_off_its_site_Å": 0.03, "largest_move_of_a_host_atom_Å": 0.34, "the_cell's_moment_μB": 0, "highest_filled_orbital": {"eV": 1.04, "percent_on_the_guest": 31}, "lowest_empty_orbital": {"eV": 2.16, "percent_on_the_guest": 0}}}}, "HSE06": {"moments_and_shares": "Hirshfeld's and Voronoi's, in our DFT code", "nearest_atoms_of_the_replaced_atom_Å": {"Se": [2.36, 2.36, 2.36, 2.36]}, "by_charge": {"+3": {"is_settled": false, "nearest_atoms_Å": {"Se": [2.7, 2.72, 2.91, 2.93, 2.94, 3.01]}, "guest_off_its_site_Å": 1.71, "largest_move_of_a_host_atom_Å": 0.95, "the_cell's_moment_μB": 0, "highest_filled_orbital": {"percent_on_the_guest": 3}, "lowest_empty_orbital": {"eV": 1.99, "percent_on_the_guest": 4}}, "+2": {"is_settled": false, "nearest_atoms_Å": {"Se": [2.59, 2.7, 2.71, 2.73]}, "guest_off_its_site_Å": 1.89, "largest_move_of_a_host_atom_Å": 0.95, "the_cell's_moment_μB": 1, "moment_on_the_guest_μB": 0.06, "highest_filled_orbital": {"eV": -0.01, "percent_on_the_guest": 8}, "lowest_empty_orbital": {"eV": 1.18, "percent_on_the_guest": 7}}, "+1": {"is_settled": false, "nearest_atoms_Å": {"Se": [2.53, 2.55, 2.79, 2.94]}, "guest_off_its_site_Å": 1.88, "largest_move_of_a_host_atom_Å": 1.02, "the_cell's_moment_μB": 0, "highest_filled_orbital": {"eV": 0.36, "percent_on_the_guest": 8}, "lowest_empty_orbital": {"eV": 2.07, "percent_on_the_guest": 2}}, "0": {"is_settled": false, "nearest_atoms_Å": {"Se": [2.49, 2.53, 2.78, 3.0]}, "guest_off_its_site_Å": 1.87, "largest_move_of_a_host_atom_Å": 0.9, "the_cell's_moment_μB": 1, "moment_on_the_guest_μB": 0.03, "highest_filled_orbital": {"eV": 0.3, "percent_on_the_guest": 9}, "lowest_empty_orbital": {"eV": 1.33, "percent_on_the_guest": 3}}, "-1": {"is_settled": false, "nearest_atoms_Å": {"Se": [2.49, 2.5, 2.9, 3.01, 3.04, 3.1]}, "guest_off_its_site_Å": 1.72, "largest_move_of_a_host_atom_Å": 0.86, "the_cell's_moment_μB": 0, "highest_filled_orbital": {"eV": 0.34, "percent_on_the_guest": 7}, "lowest_empty_orbital": {"eV": 2.65, "percent_on_the_guest": 0}}, "-2": {"is_settled": false, "nearest_atoms_Å": {"Se": [2.56, 2.57, 2.58, 2.58]}, "guest_off_its_site_Å": 0.03, "largest_move_of_a_host_atom_Å": 0.35, "the_cell's_moment_μB": 1, "moment_on_the_guest_μB": 0.2, "highest_filled_orbital": {"eV": 0.61, "percent_on_the_guest": 15}, "lowest_empty_orbital": {"eV": 1.43, "percent_on_the_guest": 20}}, "-3": {"is_settled": false, "nearest_atoms_Å": {"Se": [2.62, 2.63, 2.64, 2.64]}, "guest_off_its_site_Å": 0.02, "largest_move_of_a_host_atom_Å": 0.33, "the_cell's_moment_μB": 0, "highest_filled_orbital": {"eV": 1.01, "percent_on_the_guest": 18}, "lowest_empty_orbital": {"eV": 2.82, "percent_on_the_guest": 0}}}}, "DD-RSH-CAM": {"moments_and_shares": "Hirshfeld's and Voronoi's, in our DFT code", "nearest_atoms_of_the_replaced_atom_Å": {"Se": [2.36, 2.36, 2.36, 2.36]}, "by_charge": {"+3": {"is_settled": false, "nearest_atoms_Å": {"Se": [2.72, 2.75, 2.92, 2.93, 2.94, 3.02]}, "guest_off_its_site_Å": 1.71, "largest_move_of_a_host_atom_Å": 0.94, "the_cell's_moment_μB": 0, "highest_filled_orbital": {"percent_on_the_guest": 1}, "lowest_empty_orbital": {"eV": 2.41, "percent_on_the_guest": 4}}, "+2": {"is_settled": false, "nearest_atoms_Å": {"Se": [2.62, 2.7, 2.75, 2.75], "Ge": [3.26]}, "guest_off_its_site_Å": 1.9, "largest_move_of_a_host_atom_Å": 0.98, "the_cell's_moment_μB": 1, "moment_on_the_guest_μB": 0.04, "highest_filled_orbital": {"eV": -0.03, "percent_on_the_guest": 3}, "lowest_empty_orbital": {"eV": 1.6, "percent_on_the_guest": 5}}, "+1": {"is_settled": false, "nearest_atoms_Å": {"Se": [2.55, 2.57, 2.86, 2.96, 3.14, 3.17]}, "guest_off_its_site_Å": 1.8, "largest_move_of_a_host_atom_Å": 0.99, "the_cell's_moment_μB": 0, "highest_filled_orbital": {"eV": 0.39, "percent_on_the_guest": 5}, "lowest_empty_orbital": {"eV": 2.44, "percent_on_the_guest": 2}}, "0": {"is_settled": false, "nearest_atoms_Å": {"Se": [2.52, 2.55, 2.8, 3.01]}, "guest_off_its_site_Å": 1.87, "largest_move_of_a_host_atom_Å": 0.9, "the_cell's_moment_μB": 1, "moment_on_the_guest_μB": 0.02, "highest_filled_orbital": {"eV": 0.34, "percent_on_the_guest": 5}, "lowest_empty_orbital": {"eV": 1.71, "percent_on_the_guest": 3}}, "-1": {"is_settled": false, "nearest_atoms_Å": {"Se": [2.51, 2.52, 2.91, 3.02, 3.05, 3.12]}, "guest_off_its_site_Å": 1.73, "largest_move_of_a_host_atom_Å": 0.86, "the_cell's_moment_μB": 0, "highest_filled_orbital": {"eV": 0.35, "percent_on_the_guest": 4}, "lowest_empty_orbital": {"eV": 3.05, "percent_on_the_guest": 0}}, "-2": {"is_settled": false, "nearest_atoms_Å": {"Se": [2.58, 2.59, 2.59, 2.59]}, "guest_off_its_site_Å": 0.03, "largest_move_of_a_host_atom_Å": 0.36, "the_cell's_moment_μB": 1, "moment_on_the_guest_μB": 0.17, "highest_filled_orbital": {"eV": 0.54, "percent_on_the_guest": 12}, "lowest_empty_orbital": {"eV": 1.72, "percent_on_the_guest": 18}}, "-3": {"is_settled": false, "nearest_atoms_Å": {"Se": [2.64, 2.65, 2.66, 2.66]}, "guest_off_its_site_Å": 0.02, "largest_move_of_a_host_atom_Å": 0.34, "the_cell's_moment_μB": 0, "highest_filled_orbital": {"eV": 0.95, "percent_on_the_guest": 14}, "lowest_empty_orbital": {"eV": 3.27, "percent_on_the_guest": 0}}}}}, "structure": {"host": {"relaxed_in": "r²SCAN+rVV10", "relaxed_by": "our DFT code", "cell": {"a": 5.793, "c": 9.642}, "sites": [["Ge", "4a", 0, 0, 0], ["Se", "8d", 0.2477, 0.25, 0.125]], "starting_structure": "a calculated one from the Materials Project"}, "defect_in_r²SCAN+rVV10": {"supercell_vectors_Å": [[-11.586, 0.0, 0.0], [0.0, -11.586, 0.0], [-5.793, -5.793, 9.642]], "the_16_nearest_atoms_from_the_guest_by_charge_Å": {"+3, not settled": [["Se", 1.95, -1.83, 0.12], ["Se", -1.91, 1.93, 0.12], ["Se", 0.86, 0.77, 2.65], ["Se", -1.65, -1.26, -2.04], ["Se", 1.61, 1.36, -2.03], ["Se", -0.95, -0.81, 2.73], ["Ge", 3.24, -0.06, -1.04], ["Ge", -3.26, 0.17, -1.0], ["Se", 1.63, -3.56, -1.52], ["Se", -1.59, 3.66, -1.5], ["Se", -4.24, -1.3, 0.54], ["Se", 4.23, 1.39, 0.52], ["Se", -1.43, -4.4, 0.51], ["Se", 1.46, 4.49, 0.51], ["Ge", -0.07, 2.59, 3.98], ["Ge", 0.06, -2.59, 4.02]], "+2, not settled": [["Se", 2.33, -1.11, 0.04], ["Se", -1.33, 2.33, 0.11], ["Se", -1.46, -0.42, -2.22], ["Se", -0.63, 0.05, 2.66], ["Ge", -2.95, 1.01, -0.95], ["Se", 1.16, 1.64, 2.58], ["Se", 1.84, 2.24, -2.11], ["Se", -1.19, -3.46, 0.55], ["Ge", 3.44, 0.78, -1.14], ["Se", 1.97, -2.83, -1.6], ["Se", -4.11, -0.54, 0.41], ["Ge", 0.39, -1.74, 3.99], ["Ge", -2.62, -2.29, -3.18], ["Se", 1.74, -3.38, 2.9], ["Se", 1.69, -0.54, -4.45], ["Se", 4.41, 2.19, 0.46]], "+1, not settled": [["Se", -1.76, 1.78, 0.33], ["Se", 1.96, -1.62, 0.1], ["Se", -1.74, -1.03, -2.04], ["Se", -0.92, -0.53, 2.76], ["Se", 1.51, 1.71, -1.98], ["Se", 0.86, 1.05, 2.78], ["Ge", 3.15, 0.26, -1.03], ["Ge", -3.21, 0.42, -0.78], ["Se", 1.55, -3.32, -1.55], ["Se", -1.54, -3.93, 0.59], ["Se", 4.08, 1.68, 0.59], ["Ge", 0.06, -2.27, 4.11], ["Se", -4.54, -1.14, 0.46], ["Se", 1.33, -1.03, -4.41], ["Se", -1.5, 1.84, -4.19], ["Ge", -0.15, 2.9, 3.94]], "0, not settled": [["Se", 2.09, -1.29, 0.41], ["Se", -1.67, 1.88, 0.41], ["Se", -1.7, -0.9, -2.02], ["Se", -0.89, -0.37, 2.83], ["Se", 1.62, 1.87, -1.81], ["Se", 0.91, 1.23, 2.87], ["Ge", -3.14, 0.55, -0.72], ["Ge", 3.21, 0.4, -0.79], ["Se", -1.46, -3.88, 0.64], ["Se", 1.6, -3.63, -1.61], ["Se", -4.4, -1.01, 0.57], ["Se", 1.42, -1.0, -4.21], ["Ge", 0.1, -2.15, 4.14], ["Se", -1.4, 1.95, -4.14], ["Se", 4.36, 1.88, 0.64], ["Ge", 3.02, -2.32, -3.08]], "-1, not settled": [["Se", -1.98, 1.46, 0.43], ["Se", 1.88, -1.64, 0.35], ["Se", 1.66, 1.3, -1.96], ["Se", -1.67, -1.54, -1.93], ["Se", 0.86, 0.68, 2.81], ["Se", -0.95, -0.92, 2.79], ["Ge", -3.18, -0.06, -0.78], ["Ge", 3.18, -0.16, -0.8], ["Se", 1.44, 4.21, 0.54], ["Se", -1.39, 1.35, -4.24], ["Se", 4.45, 1.37, 0.5], ["Se", 1.34, -1.61, -4.22], ["Se", -4.45, -1.61, 0.51], ["Se", -1.47, -4.51, 0.53], ["Ge", -0.13, 2.5, 4.07], ["Ge", 0.08, -2.74, 4.0]], "-2, not settled": [["Se", 1.69, -1.62, -1.05], ["Se", -1.64, -1.62, 1.13], ["Se", 1.61, 1.68, 1.11], ["Se", -1.65, 1.66, -1.1], ["Ge", -2.89, 0.19, -2.32], ["Ge", 2.92, -0.16, -2.3], ["Ge", -0.19, -2.89, 2.36], ["Ge", 0.15, 2.89, 2.37], ["Se", 1.47, 1.38, -3.45], ["Se", -1.48, -1.39, -3.47], ["Se", 1.38, -1.47, 3.5], ["Se", -1.4, 1.46, 3.53], ["Se", -4.35, -1.36, -1.21], ["Se", 1.36, -4.35, 1.25], ["Se", 4.36, 1.4, -1.2], ["Se", -1.4, 4.36, 1.26]], "-3, not settled": [["Se", 1.65, -1.68, -1.13], ["Se", -1.71, -1.58, 1.2], ["Se", -1.61, 1.68, -1.22], ["Se", 1.64, 1.69, 1.18], ["Ge", 2.87, -0.22, -2.34], ["Ge", -0.27, -2.85, 2.37], ["Ge", -2.9, 0.24, -2.36], ["Ge", 0.18, 2.88, 2.4], ["Se", 1.43, 1.38, -3.43], ["Se", 1.36, -1.46, 3.46], ["Se", -1.48, -1.41, -3.44], ["Se", -1.42, 1.44, 3.5], ["Se", 1.31, -4.32, 1.27], ["Se", 4.32, 1.35, -1.24], ["Se", -4.34, -1.35, -1.25], ["Se", 1.43, 4.36, -1.2]]}}}, "notes": {"on all the methods": ["Charges from +3 to −3 were calculated, in a supercell of 48 atoms whose images lie 11.6 Å apart. There, at one mean-value k-point, away from Γ, VASP relaxed 37 defect structures with PBEsol, and then, with r²SCAN+rVV10, the best at each charge that the defect held. A relaxation stops, often at its first step in the second functional, once it is predicted to gain under 4 meV more in the first or 8 meV in the second (16 after its first step), and that gain is counted. One that runs out of steps may have up to 50 meV left. The size correction (after Kumagai and Oba) uses a static permittivity of 9.4 to 10.5 by axis.", "Only the nearest neighbours are listed, so longer bonds may be left out.", "Every value leaves out spin–orbit coupling, which in r²SCAN+rVV10 narrows the host's gap by 0.06 eV (4%).", "The host was relaxed with its symmetry kept. On a coarser k-mesh that both codes took, VASP's gap with the supercell's PAW files differs from our DFT code's in HSE06 by +0.000 eV (+0.0%), and in DD-RSH-CAM by −0.019 eV (−0.7%).", "DD-RSH-CAM's share of exact exchange comes from the electronic permittivity in r²SCAN, and wasn't made self-consistent. Fitted to the screening in the random-phase approximation on r²SCAN's bands, its inverse range is 1.19 Å⁻¹.", "The search can miss a lower structure. In the quickest 59 settled defects of a random sample, twelve further random starting structures at each charge that they held lowered the least energy at some Fermi level by over 0.1 eV in 8, in r²SCAN's first supercell, and by up to 1.3 eV (26% of that gap). This record's search had no such random structures.", "To scale any error here, 0.1 eV is 4.2% of this crystal's gap in HSE06. The tests and other runs of ours that the methods' notes cite mostly used earlier builds of the programs."], "on r²SCAN+rVV10": ["The band edges are HSE06's, by our DFT code, 2.4 eV apart, with the top placed by VASP. Aligned by the mean electrostatic potential, HSE06's valence-band top lies 0.28 eV below r²SCAN+rVV10's, and its conduction-band bottom 0.29 eV above r²SCAN+rVV10's, whose gap is 1.80 eV with the supercell's settings. Unless it is said below, a deep level stays put while those edges move, so its depth changes by that edge's shift.", "The defect's levels aren't settled, since at a charge of −3 a rearrangement reached the far half of the cell. Started from the same rearrangement, the perfect supercell gains nothing that matters in PBEsol, so the rearrangement is the defect's own, and reaches too far for this cell.", "The study goes on without counting those runs of the defect, so none of the numbers below is settled. As the Fermi level rises through the gap, the defect's charge goes from +3 to +2, then +1, then 0, then −1, then −2, then −3. (+3/+2) lies 0.07 eV above the valence-band top and 2.31 eV below the conduction-band bottom. (+2/+1) lies 0.31 eV above the valence-band top and 2.06 eV below the conduction-band bottom. (+1/0) lies 0.62 eV above the valence-band top and 1.76 eV below the conduction-band bottom. (0/−1) lies 0.84 eV above the valence-band top and 1.54 eV below the conduction-band bottom. (−1/−2) isn't settled: it comes out 1.25 eV above the valence-band top and 1.13 eV below the conduction-band bottom, but would move towards the trapped hole's level by as much as that one is too deep. That comes from the closed shell's own orbital, counted from the band edge, which avoids the self-interaction that spreads such a carrier. This level moves with that edge, so HSE06's shift is no part of its depth. In our tests a carrier that spreads this far over its neighbours came out 0.2 to 0.3 eV too deep in a cell of the usual size.", "At a charge of −3, it has 4 Se at 2.62 Å, where Ge had 4 Se at 2.37 Å. At a charge of −1, it has 5 Se at 2.50 to 3.02 Å, where Ge had 4 Se at 2.37 Å (of which 1 Se is now 3.09 Å away), and lies 1.7 Å off the site, and 2 Se atoms have moved 0.8 to 0.9 Å towards the defect's site, and two Se have formed a bond of 2.41 Å. At a charge of 0, with one unpaired electron and 71% of the atoms' spin on two Se, it has 4 Se at 2.48 to 2.99 Å, where Ge had 4 Se at 2.37 Å (of which 1 Se is now 3.25 Å away), and lies 1.9 Å off the site, and 3 Se atoms have moved 0.7 to 0.9 Å off their sites, and two Se have formed a bond of 2.41 Å. At a charge of +1, it has 5 Se at 2.53 to 3.02 Å, where Ge had 4 Se at 2.37 Å (of which 1 Se is now 3.09 Å away), and lies 1.7 Å off the site, and 4 Se atoms have moved 0.8 to 0.9 Å off their sites, and two Se have formed a bond of 2.39 Å. At a charge of +2, with one unpaired electron and 68% of the atoms' spin on two Se, it has 4 Se at 2.58 to 2.74 Å, where Ge had 4 Se at 2.37 Å (of which 1 Se is now 3.28 Å away), and lies 1.9 Å off the site, and 5 Se atoms have moved 0.7 to 0.9 Å off their sites, and two Se have formed a bond of 2.40 Å. At a charge of −2 the defect has the trapped hole. 32% of its orbital is on one Ag, with 47% in all on four Se nearby. The Ag's 4 bonds to Se, of 2.62 Å, shorten by 0.05 Å.", "At a charge of 0 the defect can capture an electron from the conduction-band bottom, which frees 1.54 eV. Its luminescence isn't settled, since its levels aren't, so these numbers are only for information. The atoms then move, by 6.7 amu^½ Å in mass-weighted distance, and give 0.43 eV to phonons, so the emission peaks at 1.11 eV. Of that relaxation, 0.06 eV is the correction for the cell's size, mostly for the ions' polarisation beyond it. The motion and its forces are only those within the cell. By the forces that set off that motion, the phonons' mean energy is 20 meV, and so the Huang–Rhys factor is 21. That makes the band 0.22 eV wide at half its height in the cold, and 0.36 eV at 300 K. The two states' parabolas cross 0.72 eV up, which is the classical barrier to capture without light. Any error in HSE06's gap passes into these energies.", "At a charge of −2 and −3 at least one starting structure didn't settle, or moved atoms too far out for this cell, and is left out. Where Ag has a partly filled d or f shell, its levels are less sure, since r²SCAN misplaces such a shell. The spin isn't settled, since with two unpaired electrons the charge of +1 lies only about 0.12 eV higher than with none; and with two unpaired electrons the charge of −1 lies only about 0.05 eV higher than with none. At a charge of +3 and +2 even the tetrahedra far from the defect turn, though they keep their bonds, so the energy there depends more than usual on the cell's size. That near the valence-band top, and at so high a charge, (+3/+2) may not lie in the gap at all, given the error of the correction for the cell's size.", "These further numbers aren't settled. Another state at a charge of −3 isn't counted, since a rearrangement reached the far half of the cell. If it is counted, then by r²SCAN+rVV10's own states, at +3, +2, +1, 0, −1, −2 and −3, without the trapped one, the uncounted state at a charge of −3 misses being stable by 0.21 eV.", "The formation energies count from the elements at 0 K, and not from a real growth, since a compound that limits that is held out so that predictions can be checked on it. So they don't tell how readily the defect forms, and may be below zero."], "on HSE06": ["The defect's levels aren't settled, since at a charge of −3 a rearrangement reached the far half of the cell. Started from the same rearrangement, the perfect supercell gains nothing that matters in PBEsol, so the rearrangement is the defect's own, and reaches too far for this cell. The study goes on without counting those runs of the defect, so none of the numbers below is settled.", "Our DFT code then relaxed the perfect cell and twelve of the defect's structures in HSE06, on the same lattice but without dispersion forces. The perfect cell's atoms moved by up to 0.02 Å, which gained 0.05 eV, and the defect's structures were given the same moves beforehand. The valence-band top and the gap of 2.44 eV are HSE06's by our DFT code for the crystal's own cell, whose atoms were relaxed likewise, but on a k-mesh and with its symmetry kept. That widened the gap by 0.07 eV.", "At each structure's end our DFT code searched for a lower electronic state, with the net spin free. The atoms were held in that search, so it can miss a state that is lower only once they have moved. For the states that count it found none more than 0.03 eV lower.", "At a charge of +1 the defect was also relaxed from the structure and spin that it has in DD-RSH-CAM, which gave no clearly lower state that it holds tightly.", "That study's energy at a charge of −2 isn't plain r²SCAN's, whose self-interaction tends to spread a carrier. The trapped hole's energy is taken from its orbital, as calculated in the same structure without that carrier.", "At a charge of −3, it has 4 Se at 2.63 Å, where Ge had 4 Se at 2.36 Å. At a charge of −2, with one unpaired electron and 80% of the atoms' spin on one Ag and four Se, it has 4 Se at 2.57 Å, where Ge had 4 Se at 2.36 Å. At a charge of −1, it has 5 Se at 2.49 to 3.04 Å, where Ge had 4 Se at 2.36 Å (of which 1 Se is now 3.10 Å away), and lies 1.7 Å off the site, and 2 Se atoms have moved 0.9 Å towards the defect's site, and two Se have formed a bond of 2.37 Å. At a charge of 0, with one unpaired electron and 77% of the atoms' spin on two Se, it has 4 Se at 2.49 to 3.00 Å, where Ge had 4 Se at 2.36 Å (of which 1 Se is now 3.27 Å away), and lies 1.9 Å off the site, and 3 Se atoms have moved 0.8 to 0.9 Å off their sites, and two Se have formed a bond of 2.37 Å. At a charge of +1, it has 4 Se at 2.53 to 2.94 Å, where Ge had 4 Se at 2.36 Å (of which 1 Se is now 3.28 Å away), and lies 1.9 Å off the site, and 5 Se atoms have moved 0.8 to 1.0 Å off their sites, and two Se have formed a bond of 2.36 Å.", "The defect's own relaxation in HSE06 gained 0.04 eV at +3, 0.04 eV at +2, 0.09 eV at +1, 0.04 eV at 0, 0.02 eV at −1, 0.01 eV at −2 and 0.02 eV at −3. Methods can differ by half an eV or more on such a carrier, even on one structure.", "At a charge of 0 the defect can capture an electron from the conduction-band bottom, which frees 1.58 eV. Its luminescence isn't settled, since its levels aren't, so these numbers are only for information. The atoms then move, by 7.6 amu^½ Å in mass-weighted distance, and give 0.54 eV to phonons, so the emission peaks at 1.03 eV. Of that relaxation, 0.06 eV is the correction for the cell's size, mostly for the ions' polarisation beyond it. The motion and its forces are only those within the cell. By the forces that set off that motion, the phonons' mean energy is 21 meV, and so the Huang–Rhys factor is 25. That makes the band 0.25 eV wide at half its height in the cold, and 0.41 eV at 300 K. The two states' parabolas cross 0.49 eV up, which is the classical barrier to capture without light. Any error in HSE06's gap passes into these energies.", "At a charge of −2 and −3 at least one starting structure didn't settle, or moved atoms too far out for this cell, and is left out. Where Ag has a partly filled d or f shell, its levels are less sure, since its starting structures and spins come from semilocal functionals, and a hybrid too can misplace such a shell. At a charge of +3 and +2 even the tetrahedra far from the defect turn, though they keep their bonds, so the energy there depends more than usual on the cell's size. That near the valence-band top, and at so high a charge, (+3/+2) and (+2/+1) may not lie in the gap at all, given the error of the correction for the cell's size.", "These further numbers aren't settled. Another state at a charge of −3 isn't counted, since a rearrangement reached the far half of the cell before the hybrid's own relaxation. If it is counted, then by HSE06's own states, at +3, +2, +1, 0, −1, −2 and −3, the uncounted state at a charge of −3 misses being stable by 0.22 eV."], "on DD-RSH-CAM": ["The defect's levels aren't settled, since at a charge of −3 a rearrangement reached the far half of the cell. Started from the same rearrangement, the perfect supercell gains nothing that matters in PBEsol, so the rearrangement is the defect's own, and reaches too far for this cell. The study goes on without counting those runs of the defect, so none of the numbers below is settled.", "Our DFT code then relaxed the perfect cell and twelve of the defect's structures in DD-RSH-CAM, on the same lattice but without dispersion forces. The perfect cell's atoms moved by up to 0.02 Å, which gained 0.07 eV, and the defect's structures were given the same moves beforehand. The valence-band top and the gap of 2.85 eV are DD-RSH-CAM's by our DFT code for the crystal's own cell, whose atoms were relaxed likewise, but on a k-mesh and with its symmetry kept. That widened the gap by 0.09 eV. DD-RSH-CAM's share of exact exchange falls from 100% at short range to 14% at long range, which is the inverse of the crystal's electronic permittivity, and is half way between at 0.4 Å.", "At each structure's end our DFT code searched for a lower electronic state, with the net spin free. The atoms were held in that search, so it can miss a state that is lower only once they have moved. For the states that count it found none more than 0.03 eV lower.", "At a charge of +1 the defect was also relaxed from the structure and spin that it has in HSE06, which gave no clearly lower state that it holds tightly.", "That puts (+3/+2) 2.31 eV, (+2/+1) 2.06 eV, (+1/0) 1.76 eV, (0/−1) 1.54 eV and (−2/−3) 0.29 eV below HSE06's conduction-band bottom. That study's energy at a charge of −2 isn't plain r²SCAN's, whose self-interaction tends to spread a carrier. The trapped hole's energy is taken from its orbital, as calculated in the same structure without that carrier.", "At a charge of −3, it has 4 Se at 2.65 Å, where Ge had 4 Se at 2.36 Å. At a charge of −2, with one unpaired electron and 81% of the atoms' spin on four Se and one Ag, it has 4 Se at 2.59 Å, where Ge had 4 Se at 2.36 Å. At a charge of −1, it has 5 Se at 2.51 to 3.05 Å, where Ge had 4 Se at 2.36 Å (of which 1 Se is now 3.12 Å away), and lies 1.7 Å off the site, and 2 Se atoms have moved 0.9 Å towards the defect's site, and two Se have formed a bond of 2.36 Å. At a charge of 0, with one unpaired electron and 78% of the atoms' spin on two Se, it has 4 Se at 2.52 to 3.01 Å, where Ge had 4 Se at 2.36 Å (of which 1 Se is now 3.27 Å away), and lies 1.9 Å off the site, and 3 Se atoms have moved 0.8 to 0.9 Å off their sites, and two Se have formed a bond of 2.36 Å. At a charge of +1, it has 4 Se at 2.55 to 2.96 Å, where Ge had 4 Se at 2.36 Å (of which 1 Se is now 3.17 Å away), and lies 1.8 Å off the site, and 5 Se atoms have moved 0.8 to 1.0 Å off their sites, and two Se have formed a bond of 2.36 Å.", "The defect's own relaxation in DD-RSH-CAM gained 0.06 eV at +3, 0.07 eV at +2, 0.09 eV at +1, 0.05 eV at 0, 0.03 eV at −1, 0.01 eV at −2 and 0.02 eV at −3. Methods can differ by half an eV or more on such a carrier, even on one structure.", "At a charge of 0 the defect can capture an electron from the conduction-band bottom, which frees 1.77 eV. Its luminescence isn't settled, since its levels aren't, so these numbers are only for information. The atoms then move, by 7.6 amu^½ Å in mass-weighted distance, and give 0.56 eV to phonons, so the emission peaks at 1.21 eV. Of that relaxation, 0.05 eV is the correction for the cell's size, mostly for the ions' polarisation beyond it. The motion and its forces are only those within the cell. By the forces that set off that motion, the phonons' mean energy is 22 meV, and so the Huang–Rhys factor is 26. That makes the band 0.26 eV wide at half its height in the cold, and 0.41 eV at 300 K. The two states' parabolas cross 0.64 eV up, which is the classical barrier to capture without light. Any error in DD-RSH-CAM's gap passes into these energies.", "At a charge of −2 and −3 at least one starting structure didn't settle, or moved atoms too far out for this cell, and is left out. Where Ag has a partly filled d or f shell, its levels are less sure, since its starting structures and spins come from semilocal functionals, and a hybrid too can misplace such a shell. At a charge of +3 and +2 even the tetrahedra far from the defect turn, though they keep their bonds, so the energy there depends more than usual on the cell's size.", "These further numbers aren't settled. Another state at a charge of −3 isn't counted, since a rearrangement reached the far half of the cell before the hybrid's own relaxation. If it is counted, then by DD-RSH-CAM's own states, at +3, +2, +1, 0, −1, −2 and −3, the uncounted state at a charge of −3 misses being stable by 0.34 eV."]}, "run_times": ["HSE06 single point, with a search for lower states, in our DFT code, 2 runs (48 atoms): 93 to 215 s each on 8 vCPUs (AMD EPYC).", "HSE06 relaxation, with a search for lower states, in our DFT code, 14 runs (48 atoms): 308 to 2,068 s each on 8 vCPUs (AMD EPYC, Intel Xeon).", "HSE06 band edges of the host in our DFT code, 2 runs (6 atoms): 14 to 20 s each on 16 vCPUs (AMD EPYC).", "HSE06 relaxation of the host's own cell in our DFT code (6 atoms): 11 s on 8 vCPUs (AMD EPYC).", "DD-RSH-CAM single point, with a search for lower states, in our DFT code, 2 runs (48 atoms): 223 to 403 s each on 8 vCPUs (AMD EPYC, Intel Xeon).", "DD-RSH-CAM relaxation, with a search for lower states, in our DFT code, 14 runs (48 atoms): 378 to 2,148 s each on 8 vCPUs (AMD EPYC, Intel Xeon).", "DD-RSH-CAM band edges of the host in our DFT code, 2 runs (6 atoms): 26 to 28 s each on 16 vCPUs (AMD EPYC).", "DD-RSH-CAM relaxation of the host's own cell in our DFT code (6 atoms): 17 s on 8 vCPUs (AMD EPYC)."]}